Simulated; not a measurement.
{"formula": "TaNiIrGa", "space_group": "I-4m2", "property": "Bader charges", "method": {"name": "r²SCAN, with Bader's analysis of the density", "program": "our DFT code", "known_error": "In our tests on over 100 crystals, our DFT code's and VASP's mean charges of an element differed by 0.01 e in the median, and by about 0.3 e at most, in perchlorates, where our DFT code's match a calculation with all the electrons."}, "notes": ["A Bader charge is not an oxidation state: in a salt it's usually smaller, and in an alloy it also counts how the atoms share the space.", "Our own script averages the atoms' charges, and gives any maximum of the density on a bond between two like atoms of a non-metal or metalloid to those atoms.", "Electrons between the atoms, as in an electride, count as an atom's unless the density has a maximum there.", "The values leave out spin–orbit coupling.", "The remaining notes are on the crystal's structure and ground state.", "r²SCAN can give a metal moments that are too large, or that the real one lacks, and can choose the wrong order."], "structure": {"cell": {"a": 4.017, "c": 7.048}, "sites": [["Ta", "2a", 0, 0, 0], ["Ni", "2c", 0, 0.5, 0.25], ["Ir", "2d", 0, 0.5, 0.75], ["Ga", "2b", 0, 0, 0.5]], "relaxed_in": "r²SCAN", "starting_structure": "a calculated one from the Alexandria database"}, "values": {"mean_charges_e": {"Ta": 1.43, "Ni": -0.21, "Ir": -1.52, "Ga": 0.3}, "mean_basin_volumes_Å3": {"Ta": 12.8, "Ni": 12.0, "Ir": 20.0, "Ga": 12.1}}, "ground_state": {"method": "r²SCAN", "program": "our DFT code", "energy_above_hull_meV_per_atom": 34, "magnetic_order": "ferromagnetic"}, "run_times": {"this_property": ["Our DFT code, r²SCAN single point with Bader charges (4 atoms, 3,888 k-points, spin-polarised): 2.1 min on 4 vCPUs (AMD EPYC)."]}}